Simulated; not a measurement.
{"formula": "K2Sn(OH)6", "space_group": "R-3", "property": "Seebeck coefficient against doping and temperature", "of": {"carriers": "holes"}, "method": {"name": "Boltzmann equation at a constant relaxation time, on HSE06's bands with spin–orbit coupling, as our own script fitted them to its levels and r²SCAN's", "program": "The DFT code and BoltzTraP2 26.3.1", "known_error": "In our only tests with gaps over 1 eV in r²SCAN, on three oxides and TiCoSb, whose gaps reach 2.2 eV, it fell short of all 14 measured coefficients, typically by a third."}, "notes": ["BoltzTraP2 interpolated the bands from 110 k-points that symmetry leaves distinct, and misses further points near the edges by about 1 meV.", "Each mass is that of one parabolic band with as many holes and the same conductivity or Seebeck coefficient.", "The values without an axis are for grains of all orientations side by side.", "While one sign of carrier conducts, the coefficient depends on how the relaxation time changes with energy, and not on its length. The second set of values has scattering in proportion to the density of states, which in doped crystals missed measurements by more, nearly always falling short, and sometimes had the wrong sign.", "Doping only moves the Fermi level in the static crystal's bands, which is crude at 10²¹ per cm³. Phonon drag and polarons are left out, and whether the crystal can be so doped or so heated isn't calculated.", "The remaining notes are on the crystal's structure and ground state.", "The gap in r²SCAN is typically 20 to 30% too narrow, by our tests."], "caution": "Some of these results are doubtful; see the notes after them.", "structure": {"cell": {"a": 6.553, "c": 12.604}, "sites": [["K", "6c", 0, 0, 0.2884], ["Sn", "3a", 0, 0, 0], ["O", "18f", 0.04, 0.4611, 0.7598], ["H", "18f", 0.0043, 0.562, 0.8038]], "relaxed_in": "r²SCAN", "starting_structure": "a measured one from the Crystallography Open Database"}, "values": {"net_doping_per_cm3": [1e+18, 1e+19, 1e+20, 1e+21], "seebeck_coefficient_microvolt_per_K": {"300 K": [779, 581, 383, 191], "600 K": [838, 640, 441, 243], "900 K": [868, 669, 471, 272]}, "seebeck_coefficient_with_scattering_by_density_of_states_microvolt_per_K": {"300 K": [726, 528, 331, 148], "600 K": [809, 611, 413, 218], "900 K": [847, 649, 450, 253]}, "seebeck_coefficient_by_axis_microvolt_per_K": {"a": {"300 K": [775, 577, 379, 188], "600 K": [839, 640, 442, 244], "900 K": [872, 673, 475, 276]}, "c": {"300 K": [782, 584, 386, 193], "600 K": [837, 639, 440, 242], "900 K": [864, 666, 468, 268]}}, "conductivity_over_relaxation_time_1e18_per_ohm_m_s": {"300 K": [0.005, 0.05, 0.5, 4.7], "600 K": [0.0037, 0.036, 0.36, 3.5], "900 K": [0.0028, 0.028, 0.27, 2.6]}, "conductivity_over_relaxation_time_by_axis_1e18_per_ohm_m_s": {"a": {"300 K": [0.0036, 0.036, 0.35, 3.3], "600 K": [0.0026, 0.026, 0.25, 2.4], "900 K": [0.002, 0.02, 0.19, 1.9]}, "c": {"300 K": [0.008, 0.079, 0.79, 7.5], "600 K": [0.0058, 0.058, 0.58, 5.6], "900 K": [0.0044, 0.044, 0.43, 4.2]}}, "fermi_level_below_the_valence_band_top_eV": {"300 K": [-0.17, -0.11, -0.05, 0.01], "600 K": [-0.4, -0.28, -0.17, -0.04], "900 K": [-0.65, -0.47, -0.29, -0.11]}, "conductivity_mass_in_electron_masses": {"300 K": [5.6, 5.6, 5.6, 6.0], "600 K": [7.7, 7.7, 7.8, 8.1], "900 K": [10, 10, 10, 11]}, "seebeck_mass_in_electron_masses": {"300 K": [9.1, 9.1, 9.1, 8.9], "600 K": [7.2, 7.2, 7.2, 6.9], "900 K": [6.0, 6.0, 6.0, 5.8]}, "highest_power_factor_over_relaxation_time_1e10_W_per_m_K2_s": {"300 K": 17, "600 K": 20, "900 K": 20}, "doping_at_that_power_factor_per_cm3": {"300 K": 1e+21, "600 K": 1e+21, "900 K": 1e+21}, "seebeck_coefficient_at_that_power_factor_microvolt_per_K": {"300 K": 191, "600 K": 243, "900 K": 272}, "gap_of_these_bands_eV": 5.72}, "ground_state": {"method": "r²SCAN", "program": "dft", "energy_above_hull_meV_per_atom": 0, "magnetic_order": "none"}, "notes_on_the_results": {"notes": ["The holes are so heavy that they may hop rather than move in bands, which the calculation assumes.", "The bands are r²SCAN's, corrected by a fit to HSE06's own levels at 54 k-points. Near the edges the fit misses a point that is left out of it by about 4 meV, on average.", "The bands have a gap of 5.72 eV, against a gap of 4.61 eV in r²SCAN with spin–orbit coupling.", "Within 0.3 eV of their top, the valence bands have maxima at Γ (one valley, shared by 2 bands) and at Γ (one valley, 0.28 eV lower).", "The highest power factor is sought among the dopings of 10¹⁷ to 10²¹ per cm³ that give the coefficient the carriers' own sign, and leave the Fermi level within 0.5 eV of the gap. At 300, 600 and 900 K it is still rising at one of those limits."]}, "run_times": {"this_property": ["r²SCAN+SOC single point with band energies, 4 runs (15 atoms, 4×4×4 k-mesh): from 6 s (bands at 8 k-points) to 13 s (bands at 60 k-points) on 16 vCPUs (AMD EPYC), summing to 38 s.", "Gaussian-process model of a hybrid's correction to the bands, 3 runs: 1 to 2 s each on 4 vCPUs (Intel Xeon), summing to 4 s.", "HSE06+SOC single point with band energies, 2 runs (15 atoms, 32 k-points, light settings): 88 s (bands at 20 k-points) and 1.7 min (bands at 26 k-points) on 16 vCPUs (AMD EPYC).", "BoltzTraP2, band interpolation and Boltzmann transport (15 atoms, 11 bands, 110 irreducible k-points): 6 s on 4 vCPUs (Intel Xeon).", "BoltzTraP2, band interpolation and search for valleys (15 atoms, 11 bands, 110 irreducible k-points): 3 s on 4 vCPUs (Intel Xeon).", "Together these used 62 vCPU-minutes."]}}